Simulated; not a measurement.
{"formula": "Pd2CuAu3In3", "space_group": "P-62m", "property": "optical response and colour of a metal", "method": {"name": "r²SCAN", "program": "dft", "known_error": "In our tests on 21 metals, its reflectance near 633 nm missed the measured one by 4 percentage points in the median, but by 19 to 28 in copper, TiN and AuAl₂, and in an earlier test by 38 in VN."}, "notes": ["The spectrum is that of independent particles, without local fields or spin–orbit coupling. The free electrons' damping isn't calculated, but taken as 0.1 eV. The transitions between bands are smeared by 0.1 eV, and their lifetimes, which would smooth peaks and dips, are left out.", "A reflectance is a flat surface's at normal incidence, and the colour is that of its mirror reflection in daylight. They and ε are means over polarisations. The film is free-standing and has that mean ε, and the sunlight is AM1.5G. The sphere is far smaller than the wavelength, and a value for a range is a mean over photon energy.", "r²SCAN puts the filled d bands of Au too high, so any transitions from them begin too low, in a true metal by some tenths of an eV.", "The lowest plasmon is taken as the first energy at which ε₁ rises through zero with an ε₂ under 2, or under 5 if that zero is sharp. The strongest peak of energy loss can lie far higher. Over 8 eV ε₁ often grazes zero, so the plasmon can be many eV wide, and another zero could have counted. Its energy hasn't been tested against measurement."], "structure": {"cell": {"a": 7.708, "c": 3.048}, "sites": [["Pd", "2c", "1/3", "2/3", 0], ["Cu", "1b", 0, 0, 0.5], ["Au", "3f", 0.2774, 0, 0], ["In", "3g", 0.6218, 0, 0.5]], "relaxed_in": "r²SCAN", "starting_structure": "a calculated one from the Alexandria database"}, "values": {"unscreened_plasma_energy_of_free_electrons_eV": 6.38, "least_unscreened_plasma_energy_over_polarisations_eV": 6.1, "polarisation_of_plasmon_and_onset": "none, as they are those of the mean ε", "lowest_plasmon_eV": 10.27, "interband_onset_eV": null, "reflectance_percent": {"450 nm": 52, "550 nm": 61, "633 nm": 78, "650 nm": 79}, "permittivity_at_633_nm": {"ε1": -14, "ε2": 8.2}, "interband_ε2": {"0.5 eV": 86, "0.75 eV": 105, "1 eV": 43, "1.25 eV": 25, "1.5 eV": 16, "2 eV": 7.4, "3 eV": 10, "5 eV": 6.4}, "plasmonic_quality_−ε1/ε2_at_633_nm": 1.7, "colour_CIELAB": {"L*": 83, "a*": 8, "b*": 11, "C*": 13}, "sunlight_absorbed_by_an_opaque_piece_percent": 25, "daylight_through_a_10_nm_film_percent": 40, "width_of_hyperbolic_range_eV": 0.0, "absorption_of_a_small_sphere_in_water_um2_per_um3": {"400 to 700 nm": 23, "700 to 1350 nm": 2.2}, "mean_interband_ε2_from_800_to_2500_nm": 56}, "ground_state": {"method": "r²SCAN", "program": "dft", "energy_above_hull_meV_per_atom": 77, "magnetic_order": "none"}, "notes_on_the_results": {"notes": ["The free electrons' plasma energy is 6.38 eV (6.5 across c and 6.1 along c). With the transitions between bands, the lowest plasmon lies at 10.27 eV, where the mean ε₁ rises through zero and ε₂, with the free electrons' part, is 2.0.", "Up to 8 eV, the mean ε₂ of the transitions between bands has local peaks of 113 at 0.7 eV and 11 at 2.8 eV. It is already over 1 at 0.3 eV, the lowest energy that is looked at, so no onset is given. A clear window, in which it stays under 1 just above the plasmon, is looked for only where the plasmon lies under 5 eV.", "At 633 nm, depending on the polarisation, it reflects 77% across c and 79% along c, a contrast of 2 points.", "The absorption of a small sphere of it in water has no strong, clear peak between 0.5 and 5 eV, but rises to 75 μm² per μm³ by 5 eV. The sphere's plasmon needs ε₁ near −3.5 and a small ε₂."]}, "run_times": {"this_property": ["r²SCAN single point with independent-particle optics (9 atoms, 504 k-points, 135 bands, k·p interpolation between the k-points): 2.1 min on 4 vCPUs (AMD EPYC)."]}}